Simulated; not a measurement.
{"formula": "ScCrO3", "space_group": "Pnma", "property": "infrared spectrum", "method": {"name": "r²SCAN+U (U = 1 eV on Cr), from the harmonic vibrations at Γ and the Born charges, with those charges from Berry phases, and with the electronic permittivity in HSE06", "program": "dft", "known_error": "In our tests of r²SCAN on 200 measured infrared and Raman lines of 41 crystals, half of the frequencies were within 1.6% and nine in ten within 7%, soft ones worst, but no intensity was compared with a measurement; none of those tests was on a magnet."}, "notes": ["In our tests HSE06's electronic permittivity was 5% below the measured one in MnO, and 7 to 25% below PBEsol+U's in four oxides.", "By symmetry, the optical modes are 7Ag + 5B1g + 7B2g + 5B3g, seen in Raman spectra alone; 9B1u + 7B2u + 9B3u, seen in infrared spectra alone; and 8Au, seen in neither.", "Only a few kinds of bond are examined in naming a mode's motion, so it may also stretch others.", "The lines are at their harmonic, transverse frequencies. Stability away from Γ wasn't calculated. Intensities are areas, averaged over directions and for a mole of the formula as it's written. A relative one has the largest as 100, and is null where symmetry forbids the line. Brackets give the direction of the field that is absorbed. Only the main shares of the kinetic energy are given.", "The remaining notes are on the crystal's structure and ground state.", "In our tests on oxides, the gap in r²SCAN with a U missed measured ones by 0.5 eV on average, and was about as often too wide as too narrow.", "r²SCAN+U can choose the wrong magnetic order, or give one to a crystal that really has none."], "caution": "Some of these results are doubtful; see the notes after them.", "values": {"infrared_active_lines": 25, "strongest_line_cm-1": 466, "its_intensity_km_per_mol": 713, "total_intensity_km_per_mol": 4951, "highest_polar_longitudinal_frequency_cm-1": 798, "lines": [{"frequency_cm-1": 98, "symmetry": "Au", "relative_intensity": null, "raman_active": false, "kinetic_energy": "O 52%, Sc 27%, Cr 21%"}, {"frequency_cm-1": 143, "symmetry": "B2u (∥ b)", "relative_intensity": 27, "raman_active": false, "kinetic_energy": "O 60%, Cr 22%, Sc 18%", "motion": "stretches Sc–O"}, {"frequency_cm-1": 154, "symmetry": "B1g", "relative_intensity": null, "raman_active": true, "kinetic_energy": "O 67%, Sc 33%"}, {"frequency_cm-1": 164, "symmetry": "B3g", "relative_intensity": null, "raman_active": true, "kinetic_energy": "Sc 64%, O 36%", "motion": "stretches Sc–O"}, {"frequency_cm-1": 187, "symmetry": "B3u (∥ a)", "relative_intensity": 7, "raman_active": false, "kinetic_energy": "Sc 59%, Cr 27%"}, {"frequency_cm-1": 197, "symmetry": "B2g", "relative_intensity": null, "raman_active": true, "kinetic_energy": "Sc 89%"}, {"frequency_cm-1": 198, "symmetry": "Ag", "relative_intensity": null, "raman_active": true, "kinetic_energy": "Sc 86%", "motion": "stretches Sc–O"}, {"frequency_cm-1": 214, "symmetry": "B1u (∥ c)", "relative_intensity": 20, "raman_active": false, "kinetic_energy": "Sc 59%, Cr 25%, O 16%", "motion": "stretches Sc–O"}, {"frequency_cm-1": 218, "symmetry": "Ag", "relative_intensity": null, "raman_active": true, "kinetic_energy": "O 53%, Sc 47%"}, {"frequency_cm-1": 221, "symmetry": "Au", "relative_intensity": null, "raman_active": false, "kinetic_energy": "Sc 63%, Cr 26%"}, {"frequency_cm-1": 234, "symmetry": "B2u (∥ b)", "relative_intensity": 23, "raman_active": false, "kinetic_energy": "Cr 55%, Sc 31%"}, {"frequency_cm-1": 234, "symmetry": "B1u (∥ c)", "relative_intensity": 46, "raman_active": false, "kinetic_energy": "Sc 49%, O 28%, Cr 23%"}, {"frequency_cm-1": 249, "symmetry": "Au", "relative_intensity": null, "raman_active": false, "kinetic_energy": "Cr 77%, O 19%"}, {"frequency_cm-1": 268, "symmetry": "B3u (∥ a)", "relative_intensity": 34, "raman_active": false, "kinetic_energy": "Sc 38%, O 33%, Cr 29%", "motion": "stretches Sc–O"}, {"frequency_cm-1": 276, "symmetry": "Au", "relative_intensity": null, "raman_active": false, "kinetic_energy": "O 62%, Cr 37%"}, {"frequency_cm-1": 293, "symmetry": "B3u (∥ a)", "relative_intensity": 0, "raman_active": false, "kinetic_energy": "Cr 65%, O 21%"}, {"frequency_cm-1": 300, "symmetry": "B1g", "relative_intensity": null, "raman_active": true, "kinetic_energy": "O 62%, Sc 38%", "motion": "stretches Sc–O"}, {"frequency_cm-1": 310, "symmetry": "B2g", "relative_intensity": null, "raman_active": true, "kinetic_energy": "Sc 82%, O 18%", "motion": "stretches Sc–O"}, {"frequency_cm-1": 334, "symmetry": "B2u (∥ b)", "relative_intensity": 19, "raman_active": false, "kinetic_energy": "Cr 68%, O 28%"}, {"frequency_cm-1": 336, "symmetry": "B1u (∥ c)", "relative_intensity": 3, "raman_active": false, "kinetic_energy": "Cr 96%"}, {"frequency_cm-1": 340, "symmetry": "Ag", "relative_intensity": null, "raman_active": true, "kinetic_energy": "O 54%, Sc 46%"}, {"frequency_cm-1": 352, "symmetry": "B3u (∥ a)", "relative_intensity": 0, "raman_active": false, "kinetic_energy": "O 68%, Cr 18%"}, {"frequency_cm-1": 354, "symmetry": "B3g", "relative_intensity": null, "raman_active": true, "kinetic_energy": "O 66%, Sc 34%"}, {"frequency_cm-1": 356, "symmetry": "B1u (∥ c)", "relative_intensity": 6, "raman_active": false, "kinetic_energy": "O 62%, Cr 28%"}, {"frequency_cm-1": 366, "symmetry": "Ag", "relative_intensity": null, "raman_active": true, "kinetic_energy": "O 84%, Sc 16%", "motion": "stretches Sc–O"}, {"frequency_cm-1": 378, "symmetry": "B2g", "relative_intensity": null, "raman_active": true, "kinetic_energy": "O 81%, Sc 19%", "motion": "stretches Sc–O"}, {"frequency_cm-1": 383, "symmetry": "Au", "relative_intensity": null, "raman_active": false, "kinetic_energy": "Cr 90%"}, {"frequency_cm-1": 391, "symmetry": "B2u (∥ b)", "relative_intensity": 2, "raman_active": false, "kinetic_energy": "Cr 72%, O 15%"}, {"frequency_cm-1": 399, "symmetry": "B3u (∥ a)", "relative_intensity": 51, "raman_active": false, "kinetic_energy": "O 57%, Cr 25%, Sc 18%", "motion": "stretches Sc–O"}, {"frequency_cm-1": 412, "symmetry": "B2g", "relative_intensity": null, "raman_active": true, "kinetic_energy": "O 94%"}, {"frequency_cm-1": 427, "symmetry": "B1u (∥ c)", "relative_intensity": 0, "raman_active": false, "kinetic_energy": "O 56%, Sc 30%", "motion": "stretches Sc–O"}, {"frequency_cm-1": 437, "symmetry": "B3u (∥ a)", "relative_intensity": 30, "raman_active": false, "kinetic_energy": "Cr 45%, O 34%, Sc 21%", "motion": "stretches Sc–O"}, {"frequency_cm-1": 447, "symmetry": "B1g", "relative_intensity": null, "raman_active": true, "kinetic_energy": "O 81%, Sc 19%", "motion": "stretches Sc–O and Cr–O"}, {"frequency_cm-1": 466, "symmetry": "B2u (∥ b)", "relative_intensity": 100, "raman_active": false, "kinetic_energy": "O 73%, Cr 24%", "motion": "stretches Cr–O and Sc–O"}, {"frequency_cm-1": 466, "symmetry": "Au", "relative_intensity": null, "raman_active": false, "kinetic_energy": "O 75%, Cr 22%", "motion": "stretches Sc–O and Cr–O"}, {"frequency_cm-1": 476, "symmetry": "B1u (∥ c)", "relative_intensity": 31, "raman_active": false, "kinetic_energy": "Cr 49%, O 37%", "motion": "stretches Cr–O"}, {"frequency_cm-1": 490, "symmetry": "Ag", "relative_intensity": null, "raman_active": true, "kinetic_energy": "O 95%", "motion": "stretches Sc–O"}, {"frequency_cm-1": 495, "symmetry": "B3g", "relative_intensity": null, "raman_active": true, "kinetic_energy": "O 99%", "motion": "stretches Sc–O"}, {"frequency_cm-1": 510, "symmetry": "Au", "relative_intensity": null, "raman_active": false, "kinetic_energy": "O 85%, Cr 15%", "motion": "stretches Cr–O"}, {"frequency_cm-1": 518, "symmetry": "B1u (∥ c)", "relative_intensity": 90, "raman_active": false, "kinetic_energy": "O 78%, Cr 20%", "motion": "stretches Sc–O and Cr–O"}, {"frequency_cm-1": 520, "symmetry": "Ag", "relative_intensity": null, "raman_active": true, "kinetic_energy": "O 100%", "motion": "stretches Sc–O"}, {"frequency_cm-1": 525, "symmetry": "B3u (∥ a)", "relative_intensity": 45, "raman_active": false, "kinetic_energy": "O 71%, Cr 26%", "motion": "stretches Sc–O and Cr–O"}, {"frequency_cm-1": 527, "symmetry": "B2u (∥ b)", "relative_intensity": 26, "raman_active": false, "kinetic_energy": "O 95%", "motion": "stretches Cr–O"}, {"frequency_cm-1": 533, "symmetry": "B2g", "relative_intensity": null, "raman_active": true, "kinetic_energy": "O 97%", "motion": "stretches Sc–O"}, {"frequency_cm-1": 546, "symmetry": "B3g", "relative_intensity": null, "raman_active": true, "kinetic_energy": "O 100%", "motion": "stretches Cr–O"}, {"frequency_cm-1": 566, "symmetry": "B2u (∥ b)", "relative_intensity": 0, "raman_active": false, "kinetic_energy": "O 81%, Cr 19%", "motion": "stretches Cr–O"}, {"frequency_cm-1": 574, "symmetry": "B1u (∥ c)", "relative_intensity": 0, "raman_active": false, "kinetic_energy": "O 96%", "motion": "stretches Sc–O"}, {"frequency_cm-1": 582, "symmetry": "B3u (∥ a)", "relative_intensity": 55, "raman_active": false, "kinetic_energy": "O 87%", "motion": "stretches Cr–O"}, {"frequency_cm-1": 586, "symmetry": "B2g", "relative_intensity": null, "raman_active": true, "kinetic_energy": "O 99%", "motion": "stretches Sc–O"}, {"frequency_cm-1": 589, "symmetry": "B1g", "relative_intensity": null, "raman_active": true, "kinetic_energy": "O 100%", "motion": "stretches Cr–O"}, {"frequency_cm-1": 593, "symmetry": "Au", "relative_intensity": null, "raman_active": false, "kinetic_energy": "O 88%", "motion": "stretches Cr–O"}, {"frequency_cm-1": 603, "symmetry": "B3u (∥ a)", "relative_intensity": 36, "raman_active": false, "kinetic_energy": "O 81%, Cr 17%", "motion": "stretches Sc–O and Cr–O"}, {"frequency_cm-1": 607, "symmetry": "Ag", "relative_intensity": null, "raman_active": true, "kinetic_energy": "O 100%", "motion": "stretches Cr–O"}, {"frequency_cm-1": 622, "symmetry": "B1u (∥ c)", "relative_intensity": 42, "raman_active": false, "kinetic_energy": "O 91%", "motion": "stretches Cr–O"}, {"frequency_cm-1": 654, "symmetry": "B1g", "relative_intensity": null, "raman_active": true, "kinetic_energy": "O 90%", "motion": "stretches Cr–O"}, {"frequency_cm-1": 707, "symmetry": "B3g", "relative_intensity": null, "raman_active": true, "kinetic_energy": "O 100%", "motion": "stretches Cr–O"}, {"frequency_cm-1": 714, "symmetry": "B2g", "relative_intensity": null, "raman_active": true, "kinetic_energy": "O 100%", "motion": "stretches Cr–O"}]}, "structure": {"cell": {"a": 5.359, "b": 7.403, "c": 5.026}, "sites": [["Sc", "4c", 0.0718, 0.25, 0.4748], ["Cr", "4a", 0, 0, 0], ["O", "4c", 0.4395, 0.25, 0.6388], ["O", "8d", 0.1911, 0.5701, 0.6847]], "relaxed_in": "r²SCAN+U (U = 1 eV on Cr)", "starting_structure": "a calculated one from the Materials Project"}, "ground_state": {"method": "r²SCAN+U", "program": "dft", "energy_above_hull_meV_per_atom": 23, "magnetic_order": "antiferromagnetic"}, "notes_on_the_results": {"notes": ["The second strongest line, at 518 cm⁻¹, is 90% as strong as the strongest, so a small error could make them change places.", "The Born charges, as means over directions and each element's atoms, are 3.96 for Sc, 3.23 for Cr and −2.40 for O. A line's dipole needn't follow from the mean Born charges, since their principal values run from −3.19 to −1.59 for O."]}, "run_times": {"this_property": ["r²SCAN+U finite-difference Γ-point phonons with their ground state (20 atoms, 72 k-points, spin-polarised): 13 min on 16 vCPUs (AMD EPYC).", "r²SCAN+U single point with Berry-phase polarisation, 18 runs (20 atoms, 144 k-points, spin-polarised): 68 s to 2.2 min each on 16 vCPUs (AMD EPYC), summing to 29 min.", "HSE06 single point (20 atoms, 24 k-points, spin-polarised): 36 s on 16 vCPUs (AMD EPYC).", "HSE06 DFPT permittivity and Born charges with their ground state (20 atoms, 24 k-points, spin-polarised): 16 min on 16 vCPUs (Intel Xeon).", "Together these used 16 vCPU-hours."]}}